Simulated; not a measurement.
{"formula": "IrSe2", "space_group": "Pnma", "property": "plasma frequency and Fermi velocity", "method": {"name": "r²SCAN", "program": "The DFT code and BoltzTraP2 26.3.1", "known_error": "In our tests on 28 metals, its plasma frequencies missed the measured ones by 13% in the median and were mostly too high, most of all in the magnets Fe and FeSn, at 1.7 and 2.6 times the measured."}, "notes": ["BoltzTraP2 interpolated the bands from 14570 irreducible k-points. The sums over the Fermi surface are at 300 K, without spin–orbit coupling. The plasma frequency is Drude's, unscreened. All electrons are taken to have one mean free path λ, which isn't calculated. Correlations that make electrons heavier are left out.", "The remaining notes are on the crystal's structure and ground state.", "A crystal with this formula and space group has been made, but this one began from another, predicted structure, and needn't have the same arrangement of atoms."], "caution": "The crystal's structure or ground state is in some doubt; see the notes after the results.", "structure": {"cell": {"a": 12.444, "b": 3.746, "c": 5.115}, "sites": [["Ir", "4c", 0.1348, 0.25, 0.0278], ["Se", "4c", 0.3088, 0.25, 0.8066], ["Se", "4c", 0.4475, 0.25, 0.2707]], "relaxed_in": "r²SCAN", "starting_structure": "a calculated one from the Alexandria database"}, "values": {"plasma_frequency_eV": 2.19, "rms_fermi_velocity_1e5_m_per_s": 3.83, "resistivity_times_mean_free_path_1e-16_ohm_m2": 43.1, "lowest_plasma_frequency_eV": 0.86, "highest_plasma_frequency_eV": 3.0, "resistivity_times_mean_free_path_along_best_axis_1e-16_ohm_m2": 24.3, "resistivity_times_mean_free_path_along_worst_axis_1e-16_ohm_m2": 184}, "ground_state": {"method": "r²SCAN", "program": "dft", "energy_above_hull_meV_per_atom": 33, "magnetic_order": "none"}, "notes_on_the_results": {"notes": ["The plasma frequency is 3.00 eV along a, 2.17 along b and 0.86 along c, with a root mean square of 2.19. On their own k-mesh, these sums have 0.25 states per eV and atom at the Fermi level.", "The resistivity times λ is 24.3 × 10⁻¹⁶ Ω m² along a, 43.7 along b and 184 along c, with a harmonic mean of 43.1.", "The remaining notes are on the crystal's structure and ground state.", "The crystal lies 33 meV per atom above another structure of this formula, a measured one (COD 9009096) in space group Pnma too but with its atoms arranged differently."]}, "run_times": {"this_property": ["r²SCAN single point with band energies, 27 runs (12 atoms, 216 k-points): from 13 s (bands at 66 k-points) to 76 s (bands at 320 k-points) on 16 vCPUs, summing to 21 min.", "BoltzTraP2, band interpolation and Boltzmann transport, 5 runs (12 atoms, 4 bands): from 2 s (66 irreducible k-points) to 44 s (2,682 irreducible k-points) on 4 vCPUs (AMD EPYC), summing to 59 s.", "BoltzTraP2, band interpolation and Boltzmann transport, 2 runs (12 atoms, 4 bands): 3.1 min (7,200 irreducible k-points) and 15 min (14,570 irreducible k-points) on 32 vCPUs.", "Together these used 15 vCPU-hours."]}}